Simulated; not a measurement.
{"formula": "SrPTe3", "space_group": "P2_1/c", "property": "orbital make-up of the electronic states", "method": {"name": "r²SCAN+rVV10, with Löwdin's projections of the states", "program": "our DFT code", "known_error": "In our tests on 61 crystals, our DFT code and VASP agreed within 0.05 eV on a centre and 1 point on a share nine times in ten, but another choice of orbitals often changes a share by 10 to 60% of itself, and typically moves a centre by 0.1 eV, or by 0.3 for an early metal's d and 0.7 for a metal's p."}, "notes": ["Our DFT code projects the states on free atoms' orbitals, made orthogonal by Löwdin's method, and our own script averages over energy, so counts and shares are approximate.", "A shell's centre is the mean energy of the middle 80% of its filled states, over all its element's atoms, and its marks are the means around their 10% and 90% points. Its count includes its share of the bonds, so a formally empty shell has one too.", "Energies are from the valence-band top, and states are counted down to −17 eV. A shell may have gaps between its marks, so its centre is a mean and needn't be a level. Weight in a distant band can pull a mark far out, and the centre too.", "The shares of the highest filled and the lowest empty state are means over any states that are degenerate with them. Those within 0.3 eV can differ, since a flatter band nearby can outweigh that state.", "The rest of the states lies in shells that aren't named, such as most elements' outer s, or in no orbital, as between the atoms. Most metals' empty p shells aren't projected on, so their neighbours' counts and shares take in part of that weight.", "The empty d shell of Sr is projected on for the shares, and not for the counts.", "The d shell of Sr is wide enough to take in part of the neighbours' states, so its weight in the filled states can be too high.", "These states are calculated without spin–orbit coupling, which would split Te 5p.", "The remaining notes are on the crystal's structure and ground state.", "The gap in r²SCAN+rVV10 is typically 20 to 30% too narrow, by our tests."], "values": {"filled_shells": {"P 3p": {"electrons_per_atom": 3.2, "centre_eV": -5.42, "lower_mark_eV": -10.9, "upper_mark_eV": -2.1}, "Te 5s": {"electrons_per_atom": 1.9, "centre_eV": -10.27, "lower_mark_eV": -12.2, "upper_mark_eV": -6.0}, "Te 5p": {"electrons_per_atom": 4.6, "centre_eV": -1.79, "lower_mark_eV": -4.7, "upper_mark_eV": -0.4}}, "shares_within_0.3_eV_of_the_valence_band_top_percent": {"Te 5p": 88, "Sr 4d": 6, "P 3p": 2, "Te 5s": 1, "the rest": 3}, "shares_within_0.3_eV_of_the_conduction_band_bottom_percent": {"Te 5p": 55, "P 3p": 9, "Sr 4d": 9, "Te 5s": 2, "the rest": 26}, "shares_of_the_highest_filled_state_percent": {"Te 5p": 89, "Sr 4d": 7, "P 3p": 1, "Te 5s": 1, "the rest": 2}, "shares_of_the_lowest_empty_state_percent": {"Te 5p": 53, "P 3p": 11, "Sr 4d": 7, "Te 5s": 2, "the rest": 27}}, "structure": {"cell": {"a": 7.653, "b": 8.181, "c": 12.729, "beta": 124.59}, "sites": [["Sr", "4e", 0.2223, 0.1022, 0.2546], ["P", "4e", 0.1124, 0.6027, 0.0591], ["Te", "4e", 0.1226, 0.1913, 0.9482], ["Te", "4e", 0.2696, 0.715, 0.9503], ["Te", "4e", 0.3774, 0.0102, 0.7705]], "relaxed_in": "r²SCAN+rVV10", "starting_structure": "a calculated one from the Alexandria database"}, "ground_state": {"method": "r²SCAN+rVV10", "program": "our DFT code", "energy_above_hull_meV_per_atom": 32, "magnetic_order": "none"}, "run_times": {"this_property": ["Our DFT code, r²SCAN+rVV10 single point with density of states, 2 runs (20 atoms, 36 k-points, 336-point k-mesh for the density of states): 81 to 89 s each on 16 vCPUs (AMD EPYC).", "Of these, the runs added for the analysis of the shells (methods run: r²SCAN+rVV10) used 24 vCPU-minutes.", "Of these, the runs added for the analysis of the band edges (methods run: r²SCAN+rVV10) used 22 vCPU-minutes.", "A calculation may also rest on runs that weren't added for it."]}}